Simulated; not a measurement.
{"formula": "InSbSe", "space_group": "Pm", "property": "point defect", "of": {"defect": "As on Se's site", "site": ["Se", "1a", 0.5966, 0, 0.864]}, "method": {"name": "HSE06 supercell at one k-point, with the atoms held where r²SCAN+rVV10 left them after a search in PBEsol, and corrected for its size", "program": "VASP 6.6.1, with our DFT code for the band gap and the permittivities, and pydefect 0.10.1 for the correction", "known_error": "Only two deep acceptors' levels were checked, which were 0.06 and 0.13 eV deeper than measured."}, "notes": ["Only the nearest neighbours are listed, so longer bonds may be left out.", "The remaining notes are on the crystal's structure and ground state.", "Without spin–orbit coupling, a narrow gap in r²SCAN+rVV10 of a compound of Sb, Te, Hg or Tl can be too wide as well as too narrow."], "caution": "Some of these results are doubtful; see the notes after them.", "structure": {"cell": {"a": 6.799, "b": 4.072, "c": 7.56, "beta": 106.9}, "sites": [["In", "1a", 0, 0, 0], ["In", "1b", 0.4662, 0.5, 0.0224], ["Sb", "1a", 0.2002, 0, 0.3854], ["Sb", "1b", 0.4986, 0.5, 0.401], ["Se", "1a", 0.5966, 0, 0.864], ["Se", "1b", 0.0806, 0.5, 0.8069]], "relaxed_in": "r²SCAN+rVV10", "starting_structure": "a calculated one from the Alexandria database"}, "values": {"host_band_gap_eV": 1.36, "stable_charges": [0, -1], "transition_levels": [{"charges": "0/-1", "above_valence_band_eV": null, "below_conduction_band_eV": null}]}, "ground_state": {"method": "r²SCAN+rVV10", "program": "our DFT code", "energy_above_hull_meV_per_atom": 29, "magnetic_order": "none"}, "notes_on_the_results": {"notes": ["Charges from +1 to −1 were calculated, in a supercell of 48 atoms whose images lie 11.8 Å apart. There, at one mean-value k-point, away from Γ, VASP relaxed ten defect structures with PBEsol, and then, with r²SCAN+rVV10, the best at each charge that the defect held. A relaxation stops, often at its first step in the second functional, once it is predicted to gain under 4 meV more in the first or 8 meV in the second, and that gain is counted. One that runs out of steps may have up to 50 meV left. The size correction (after Kumagai and Oba) uses a static permittivity of 8.3 to 11.6 by axis. Of two sites it is on the one that is lowest at a charge of −1, by 0.10 eV in PBEsol. Its other charges were started only there, and on another site its levels may differ.", "VASP then ran HSE06 on three of the defect's structures and on the perfect cell, with the atoms held. Those are the states that were stable in r²SCAN or might become so, and the hybrid hasn't tested any other charge. The valence-band top is the perfect cell's highest level, moved by r²SCAN's step from its k-point to the true top, and the gap of 1.4 eV is HSE06's by our DFT code. These values leave out spin–orbit coupling, which narrows the ground state's gap by 0.03 eV.", "A carrier is widely spread in the hybrid. In so small a cell its exchange with itself and the size correction then make its level too deep, so that isn't settled. In our tests such acceptors came out 0.15 to 0.35 eV deeper than measured.", "As the Fermi level rises through the gap, the defect's charge goes from 0 to −1. (0/−1) isn't settled, and came out 0.19 eV above the valence-band top and 1.16 eV below the conduction-band bottom. No positive state was found to be stable in the gap (though the crossing (+1/0) lies only 0.16 eV inside the valence band).", "Counting from the valence-band top, the study from r²SCAN+rVV10's energies, in the same gap, has (0/−1) shallow, about 0.12 eV from the valence-band top by a hydrogen-like model.", "At a charge of −1, it has 3 In at 2.60 Å, where Se had 3 In at 2.64 Å. At a charge of 0, with one unpaired electron, it has 3 In at 2.59 Å, where Se had 3 In at 2.64 Å.", "At a charge of 0 a carrier has a wide orbital, which in so small a cell gains up to 0.08 eV too much by exchange with itself, so it may be bound that much less."]}, "run_times": {"this_property": ["Our DFT code, r²SCAN single point, 2 runs (6 atoms): 9 s (50 k-points) and 12 s (200 k-points) on 4 vCPUs (AMD EPYC).", "Our DFT code, r²SCAN single point with band energies, 3 runs (6 atoms): from 7 s (96 k-points, bands at 4 k-points) to 22 s (50 k-points, bands at 103 k-points) on 4 vCPUs (AMD EPYC), summing to 37 s.", "Our DFT code, HSE06 single point with band energies (6 atoms, 80 k-points, bands at 5 k-points): 2.5 min on 16 vCPUs (Intel Xeon).", "Our DFT code, r²SCAN DFPT Γ-point phonons, permittivity and Born charges with their ground state (6 atoms, 120 k-points, further k-points of its own for the field's response): 2.1 min on 16 vCPUs (AMD EPYC).", "pydefect, finite-size charge corrections, 12 runs: 2 to 3 s each on 4 vCPUs (Intel Xeon), summing to 25 s.", "Its runs, timed or not, include those on the perfect crystal, and the semilocal search for the defect's structures."]}}